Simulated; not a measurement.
{"formula": "Bi3Mn2O7", "space_group": "P2_1", "property": "orbital make-up of the electronic states", "method": {"name": "r²SCAN+U (U = 1.7 eV on Mn), with Löwdin's projections of the states", "program": "our DFT code", "known_error": "In our tests on eleven compounds of Cr to Ni, VASP's U, which acts on other orbitals than our DFT code's, gave the d states 1 to 9 points more of the valence edge, in one made the lowest empty state another band's, and moved the d states' centre up by up to 0.4 eV and the anion's p down by up to 0.6 in the five where those were compared, while another choice of orbitals often changes a share by 10 to 60% of itself."}, "notes": ["Our DFT code projects the states on free atoms' orbitals, made orthogonal by Löwdin's method, and our own script averages over energy, so counts and shares are approximate.", "A shell's centre is the mean energy of the middle 80% of its filled states, over all its element's atoms, and its marks are the means around their 10% and 90% points. Its count includes its share of the bonds, so a formally empty shell has one too.", "What a shell has below the lowest energy that is counted, as in the 2s bands of N, O and F, is left out, so its count can be short.", "Energies are from the valence-band top, and states are counted down to −12 eV, or −17 for Bi 6s. A shell may have gaps between its marks, so its centre is a mean and needn't be a level. Weight in a distant band can pull a mark far out, and the centre too.", "The U lowers the filled states of the shell that it acts on and raises the empty ones, so these figures depend on its size.", "The shares of the highest filled and the lowest empty state are means over any states that are degenerate with them. Those within 0.3 eV can differ, since a flatter band nearby can outweigh that state.", "The rest of the states lies in shells that aren't named, such as most elements' outer s, or in no orbital, as between the atoms. Most metals' empty p shells aren't projected on, so their neighbours' counts and shares take in part of that weight.", "These states are calculated without spin–orbit coupling, which would split Bi 6p.", "The remaining notes are on the crystal's structure and ground state.", "In our tests on oxides, the gap in r²SCAN with a U missed measured ones by 0.5 eV on average, and was about as often too wide as too narrow.", "r²SCAN+U can choose the wrong magnetic order, or give one to a crystal that really has none."], "caution": "The crystal's structure or ground state is in some doubt; see the notes after the results.", "values": {"filled_shells": {"Bi 6s": {"electrons_per_atom": 1.7, "centre_eV": -8.88, "lower_mark_eV": -10.4, "upper_mark_eV": -1.7}, "Bi 6p": {"electrons_per_atom": 1.4, "centre_eV": -4.03, "lower_mark_eV": -5.6, "upper_mark_eV": -1.7}, "Mn 3d": {"electrons_per_atom": 5.0, "centre_eV": -2.99, "lower_mark_eV": -5.3, "upper_mark_eV": -0.6}, "O 2p": {"electrons_per_atom": 5.0, "centre_eV": -3.15, "lower_mark_eV": -5.7, "upper_mark_eV": -1.1}}, "shares_within_0.3_eV_of_the_valence_band_top_percent": {"O 2p": 50, "Mn 3d": 42, "Bi 6p": 2, "Bi 6s": 2, "the rest": 4}, "shares_within_0.3_eV_of_the_conduction_band_bottom_percent": {"Mn 3d": 44, "O 2p": 29, "Bi 6p": 12, "Bi 6s": 1, "the rest": 13}, "shares_of_the_highest_filled_state_percent": {"O 2p": 50, "Mn 3d": 43, "Bi 6s": 1, "Bi 6p": 1, "the rest": 3}, "shares_of_the_lowest_empty_state_percent": {"Mn 3d": 42, "O 2p": 25, "Bi 6p": 16, "Bi 6s": 1, "the rest": 15}}, "structure": {"cell": {"a": 5.644, "b": 6.008, "c": 10.722, "beta": 105.64}, "sites": [["Bi", "2a", 0.0195, 0, 0.1479], ["Bi", "2a", 0.257, 0.111, 0.5364], ["Bi", "2a", 0.489, 0.0702, 0.8819], ["Mn", "2a", 0.1554, 0.4833, 0.3038], ["Mn", "2a", 0.3827, 0.5507, 0.7002], ["O", "2a", -0.1333, 0.1705, 0.9652], ["O", "2a", 0.0755, 0.7445, 0.6996], ["O", "2a", 0.0727, 0.2099, 0.6771], ["O", "2a", 0.3082, 0.4515, 0.5065], ["O", "2a", 0.3414, 0.2795, 0.2288], ["O", "2a", 0.3886, 0.4342, 0.8904], ["O", "2a", 0.4181, 0.6977, 0.2972]], "relaxed_in": "r²SCAN+U (U = 1.7 eV on Mn)", "starting_structure": "a calculated one from the Materials Project"}, "ground_state": {"method": "r²SCAN+U", "program": "our DFT code", "energy_above_hull_meV_per_atom": 59, "magnetic_order": "antiferromagnetic"}, "notes_on_the_results": {"notes": ["The remaining notes are on the crystal's structure and ground state.", "The crystal's relaxation moved far from the starting structure.", "In rougher runs, whose k-points may differ, another magnetic order lies only 1.8 meV per Mn below the one that is given, and has a gap in r²SCAN+U that is about 0.4 eV wider.", "The electrons with a U may settle in several states, and this is the lowest that a search found in this cell."]}, "run_times": {"this_property": ["Our DFT code, r²SCAN+U single point with density of states (24 atoms, 60 k-points, 540-point k-mesh for the density of states, spin-polarised): 6.2 min on 16 vCPUs (AMD EPYC)."]}}